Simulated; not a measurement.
{"formula": "WCo3", "space_group": "P-6m2", "property": "phonon-limited electrical resistivity", "method": {"name": "Harmonic phonons and their coupling to each spin's electrons by linear response in PBEsol, without spin–orbit coupling, and then the Boltzmann equation with the spins held in the ground state's order, whose result our own script scales to the converged plasma energies", "program": "dft", "known_error": "It leaves out magnons and disorder of the spins, and in our tests it gave 0.24 to 0.79 times the measured resistivities of seven magnets that are ordered at 300 K, and Fe's current a polarisation of 21%, against 77% measured in a film (arXiv:2412.20531)."}, "notes": ["The resistivity is the ordered model's. Scattering by disorder is left out, and can far outweigh the phonons', so the disordered alloy's may be many times higher.", "The mesh of phonons stands for a supercell 13 Å wide.", "The resistivity that is given without an axis is the inverse of the conductivity's mean over directions, any mean free path is a mean too, and each plasma energy a root mean square.", "Magnons and disorder of the spins are left out. They add to the resistivity and mix the two spins' currents, the more so the nearer the ordering temperature is, which isn't calculated here. Spin–orbit coupling, which mixes the spins, is left out too, and may matter with W.", "A magnet's phonons are interpolated plainly, with no correction from the mesh for the Fermi surface, which can put λ a fifth or more off.", "These numbers are for spins that are held in order, which can itself make directions differ. If the real crystal orders only below 300 K, or not at all, then at 300 K its current isn't polarised, and any disordered moments may scatter more than the phonons do.", "It's in PBEsol since the DFT code's linear response in r²SCAN doesn't take magnets.", "The remaining notes are on the crystal's structure and ground state.", "r²SCAN can give a metal moments that are too large, or that the real one lacks, and can choose the wrong order."], "caution": "Some of these results are doubtful; see the notes after them.", "values": {"resistivity_300K_microohm_cm": 31, "resistivity_by_axis_300K_microohm_cm": {"a": 22, "c": 140}, "current_weighted_mean_free_path_300K_nm": 3.6, "size_of_the_currents_spin_polarisation_percent": 0, "carriers_by_spin": {"each": {"plasma_energy_eV": 3.3, "states_at_fermi_level_per_eV_per_atom": 0.52, "electron_phonon_coupling_lambda": 0.73, "transport_electron_phonon_coupling": 0.66}}}, "structure": {"cell": {"a": 2.624, "c": 8.227}, "sites": [["W", "1a", 0, 0, 0], ["Co", "1b", 0, 0, 0.5], ["Co", "2h", "1/3", "2/3", 0.2674]], "relaxed_in": "r²SCAN", "starting_structure": "an ordered model of a disordered alloy, made by putting other elements into a structure from the Materials Project or the Crystallography Open Database and relaxing it with the learned potential PET-OMat"}, "ground_state": {"method": "r²SCAN", "program": "dft", "energy_above_hull_meV_per_atom": 305, "magnetic_order": "antiferromagnetic"}, "notes_on_the_results": {"notes": ["The values aren't for the structure given, but for the one to which it relaxes again in PBEsol, where its volume is 3.0% smaller. The moments within its atoms' spheres are 29% smaller than the ground state's.", "The two spins conduct alike along every direction, so the current isn't polarised.", "Any mean free path isn't scaled to the converged plasma energies, and its convergence wasn't checked. With an eighth of the points on the mesh for the Fermi surface, the resistivity differs by up to 3%. For any spin that carries much of the current, the full mesh's density of states is within 3% of the converged one. The phonons' own mesh wasn't refined. The phonons were calculated directly at none of the wavevectors that would double the magnetic cell, so an instability there could be missed.", "The remaining notes are on the crystal's structure and ground state.", "Another structure of this formula, a measured one (COD 1524836) in space group P6_3/mmc, lies 217 meV per atom below the crystal."]}, "run_times": {"this_property": ["PBEsol single point, 2 runs (8 atoms, spin-polarised): 16 s (162 k-points) and 22 s (1,083 k-points) on 4 vCPUs.", "PBEsol relaxation (8 atoms, 588 k-points, spin-polarised, 7 steps): 30 s on 4 vCPUs (AMD EPYC).", "PBEsol DFPT electron–phonon coupling with its ground state and Boltzmann resistivity (8 atoms, 675 k-points, 25-point q-mesh, 12,800-point fine k- and q-mesh, spin-polarised): 34 min on 60 vCPUs (AMD EPYC).", "Together these used 35 vCPU-hours."]}}